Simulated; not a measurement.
{"material": "amorphous SiO₂/largely crystalline HfO₂ with an oxide layer of 50% La and 50% Nb", "family": "dipole layers between amorphous silica and largely crystalline hafnia", "design": {"dopant": "La", "codopant": "Nb", "share": 50}, "added_cations_1e14_per_cm2": {"La": 3.63, "Nb": 3.63}, "method": "Learned potentials made this structure. NEP89 quenched the two films, and PET-MAD relaxed them, and then, with every mass set to 25 u, melted the middle of the stack at 5000 K, held it at 3200 K for 4.5 ps, cooled it to 1400 K in 9 ps and then to 100 K, and relaxed it. r²SCAN at 500 eV (PAW, Γ point, dipole correction) then relaxed it for up to 12 steps, towards 0.12 eV/Å. Atoms tagged 0 stayed where the potentials put them, and those tagged 2 moved as one body. The undoped stacks' and crystalline oxides' values were calculated beforehand in the DFT code, with the same PAW files. A threshold shift is the vacuum step of a blank, which is the same stack with a layer of HfO₂, less this stack's.", "check_against_measurements": "This method missed its check: for six elements, differences between mean shifts were 0.32 V off, where 0.25 was allowed and predicting no change gives 0.44. That supports a large change's direction, and not its size. The other quantities are unchecked. No measured shift was compared for Nb.", "limits": "There is no silicon channel, gate metal or fixed charge, and the layer was put at the interface by hand. The potentials have no explicit long-range electrostatics. PET-MAD's energies favour large dipoles more than r²SCAN's do, so it probably exaggerates differences between layers. The slab's free faces can set its gap. The melt's height is fixed by an assumed volume for each oxide, which the added thickness mostly repeats.", "note": "This is one small glass. Its step scatters from glass to glass by 0.6 to 1.2 V, depending on the layer, so only the mean of many is a prediction. A state's shares are as the DFT code divides it among the atoms, and another division would give other shares.", "zero_of_the_shifts": "The blank only adds HfO₂ to HfO₂, which should shift nothing, yet its vacuum step lies 0.26 ± 0.05 V from that of the stack with no layer, for an unknown cause. So the zero of these shifts is unsure by about that much, and those from the blank were mostly more negative than the measured ones.", "threshold_shift_of_all_cells_V": {"mean": -0.347, "standard_error": 0.067, "cells": 127, "mean_from_the_stack_with_no_layer": -0.077}, "r2SCAN": {"vacuum_step_hafnia_less_silica_eV": -1.938, "slab_gap_eV": 2.955, "highest_filled_state_shares": {"Si": 0.02, "O": 0.95, "Hf": 0.01, "Nb": 0.0, "La": 0.02}, "lowest_empty_state_shares": {"Si": 0.0, "O": 0.32, "Hf": 0.06, "Nb": 0.62, "La": 0.0}, "threshold_shift_V": 0.52, "largest_force_left_eV_per_angstrom": 0.117, "dopants": {"La": {"effective_coordination_number": 5.76, "oxygen_bond_angstrom": 2.419, "share_of_its_oxygens_on_Si": 0.5, "share_of_its_oxygens_on_Hf": 0.59}, "Nb": {"effective_coordination_number": 5.08, "oxygen_bond_angstrom": 1.953, "share_of_its_oxygens_on_Si": 0.26, "share_of_its_oxygens_on_Hf": 0.65}}, "Si_O_Si_bridges": 41, "oxygens_on_one_Si": 15, "O_O_bonds": 0}, "structure_from_the_learned_potentials": {"cell_angstrom": [10.5, 10.5, 30.0], "elements": "Si O O Si Si Si Si O O Si Si O Si O O O O O O Si O O Si O O O O Si O Si O Si O O O O O O Si O O O Si O Si O Si Si O Si O Si Si O O Si O O O O O O O Si O Si O O O O O O O O O Hf Hf Hf O O O Hf O Hf O Hf O Hf Hf Hf O O O Hf O O Hf Hf O O Hf Hf O O O Hf O O Hf O O Hf O O O O O Hf Hf O O Hf O O Hf O O Hf Hf O O O O O O O O O O O Hf O O O O O O O O O Nb Nb La O La O Nb Nb O O O La La O O O O O", "tags": "000110000011010101110110011001011111011101001111100011011110010010101010121212222212222122112112112121211122111211212122112212222111211211211122111111111111111111111111", "positions_angstrom": [[0.76, 0.581, 6.073], [4.452, 4.374, 8.239], [8.65, 3.185, 6.962], [0.767, 7.56, 14.669], [9.481, 4.474, 10.769], [4.683, 7.5, 6.773], [5.706, 1.906, 6.166], [0.191, 9.733, 6.78], [2.17, 0.05, 5.421], [8.631, 1.666, 6.373], [6.183, 7.026, 10.743], [4.686, 6.672, 10.338], [9.533, 9.768, 7.922], [10.085, 6.575, 18.806], [4.379, 6.017, 6.16], [1.362, 7.384, 13.143], [1.183, 1.844, 6.998], [9.639, 0.939, 11.618], [9.19, 5.93, 11.51], [6.465, 0.546, 13.523], [5.341, 3.475, 5.901], [5.843, 10.168, 9.436], [4.303, 4.809, 15.835], [3.704, 10.429, 7.676], [3.813, 7.754, 8.129], [6.623, 0.556, 11.892], [6.568, 6.082, 11.984], [9.352, 4.511, 7.566], [2.787, 3.875, 6.262], [3.364, 0.431, 13.552], [4.206, 8.718, 5.782], [7.915, 5.23, 12.365], [10.346, 10.037, 9.293], [7.89, 5.123, 13.936], [1.996, 7.546, 15.693], [4.512, 6.377, 15.279], [7.197, 1.58, 5.623], [8.256, 9.528, 10.569], [3.22, 4.332, 9.347], [6.125, 8.501, 11.451], [8.646, 0.603, 7.616], [3.644, 3.714, 10.787], [1.56, 3.396, 7.21], [2.054, 3.38, 8.755], [3.345, 7.177, 9.605], [2.784, 9.564, 12.808], [1.762, 8.548, 12.055], [3.347, 2.137, 11.143], [2.499, 8.097, 10.647], [7.62, 7.162, 7.921], [9.89, 1.242, 5.38], [4.726, 0.668, 8.706], [6.693, 9.895, 10.797], [1.794, 1.768, 11.129], [8.622, 8.436, 7.918], [9.777, 10.032, 10.802], [7.151, 6.895, 9.456], [3.981, 1.344, 9.903], [3.164, 3.941, 15.123], [9.582, 4.357, 9.162], [0.354, 4.46, 6.931], [0.321, 9.167, 11.657], [4.675, 0.869, 5.446], [4.265, 4.461, 6.615], [7.57, 9.963, 14.203], [3.661, 10.243, 6.05], [2.522, 5.799, 9.408], [8.454, 5.859, 7.337], [4.695, 8.811, 16.443], [5.608, 1.663, 7.783], [8.104, 3.834, 11.465], [6.298, 7.531, 7.034], [7.659, 5.047, 20.406], [6.566, 1.585, 24.618], [7.342, 10.3, 18.939], [5.128, 1.584, 23.092], [3.802, 0.052, 17.068], [10.383, 5.079, 23.088], [6.24, 10.333, 22.805], [9.011, 5.078, 24.556], [3.714, 6.839, 22.613], [10.378, 1.583, 23.089], [9.246, 0.86, 16.128], [5.125, 8.585, 23.098], [3.712, 10.337, 22.61], [7.713, 10.332, 24.19], [8.972, 3.324, 22.605], [3.508, 6.886, 20.48], [7.716, 6.832, 24.19], [7.716, 3.329, 24.188], [10.231, 2.83, 14.031], [1.7, 1.257, 13.57], [3.754, 8.589, 24.57], [0.901, 1.764, 19.182], [4.723, 7.23, 18.842], [8.966, 6.834, 22.605], [0.754, 8.542, 18.877], [8.795, 10.355, 20.468], [1.314, 8.584, 24.617], [9.912, 8.718, 17.239], [2.463, 6.834, 24.194], [8.633, 3.262, 20.421], [6.249, 3.332, 22.797], [10.454, 10.448, 19.127], [4.855, 3.097, 19.005], [3.603, 3.37, 20.502], [0.999, 3.331, 22.797], [6.572, 5.08, 24.618], [8.954, 6.794, 16.923], [7.509, 7.218, 18.693], [0.001, 9.07, 14.61], [2.465, 3.331, 24.191], [5.744, 4.15, 16.11], [4.72, 5.13, 20.853], [0.992, 6.833, 22.804], [4.848, 8.55, 21.013], [0.99, 10.335, 22.804], [8.67, 6.831, 20.445], [2.461, 10.335, 24.194], [9.006, 8.584, 24.56], [2.279, 8.665, 20.487], [3.454, 10.285, 20.618], [3.756, 1.584, 24.566], [3.721, 3.33, 22.609], [6.192, 8.659, 19.372], [6.241, 6.834, 22.806], [1.319, 5.081, 24.617], [10.377, 8.584, 23.09], [5.132, 5.081, 23.093], [2.218, 5.203, 20.909], [4.871, 1.556, 20.935], [10.088, 8.474, 20.739], [8.962, 10.334, 22.603], [7.558, 8.574, 20.854], [2.339, 1.484, 20.53], [6.566, 8.583, 24.62], [7.562, 1.531, 20.717], [3.963, 1.62, 12.548], [1.314, 1.587, 24.619], [4.691, 10.208, 19.063], [3.42, 7.308, 17.016], [7.425, 2.874, 18.669], [3.76, 5.082, 24.562], [9.006, 1.578, 24.563], [7.73, 8.099, 15.967], [3.281, 0.644, 15.215], [8.154, 5.05, 17.05], [2.048, 6.657, 18.846], [0.269, 3.781, 11.433], [10.146, 5.145, 20.953], [9.039, 9.659, 15.635], [0.368, 2.126, 12.406], [6.146, 5.036, 18.378], [2.452, 9.088, 17.853], [5.895, 8.025, 14.457], [2.097, 3.602, 19.045], [0.953, 5.089, 19.519], [6.106, 1.578, 19.069], [10.169, 3.464, 18.994], [6.637, 1.962, 14.164], [10.09, 1.655, 20.934], [7.897, 3.324, 15.378], [1.604, 2.452, 15.546], [5.038, 10.222, 13.777], [10.175, 6.55, 15.325], [3.776, 5.291, 17.333], [5.53, 1.182, 17.323], [2.123, 1.268, 17.633]]}, "structure_after_r2SCAN": {"cell_angstrom": [10.5, 10.5, 30.0], "elements": "Si O O Si Si Si Si O O Si Si O Si O O O O O O Si O O Si O O O O Si O Si O Si O O O O O O Si O O O Si O Si O Si Si O Si O Si Si O O Si O O O O O O O Si O Si O O O O O O O O O Hf Hf Hf O O O Hf O Hf O Hf O Hf Hf Hf O O O Hf O O Hf Hf O O Hf Hf O O O Hf O O Hf O O Hf O O O O O Hf Hf O O Hf O O Hf O O Hf Hf O O O O O O O O O O O Hf O O O O O O O O O Nb Nb La O La O Nb Nb O O O La La O O O O O", "tags": "000110000011010101110110011001011111011101001111100011011110010010101010121212222212222122112112112121211122111211212122112212222111211211211122111111111111111111111111", "positions_angstrom": [[0.76, 0.581, 6.073], [4.452, 4.374, 8.239], [8.65, 3.185, 6.962], [0.796, 7.555, 14.534], [9.479, 4.496, 10.76], [4.683, 7.5, 6.773], [5.706, 1.906, 6.166], [0.191, 9.733, 6.78], [2.17, 0.05, 5.421], [8.631, 1.666, 6.373], [6.153, 7.032, 10.718], [4.649, 6.672, 10.353], [9.533, 9.768, 7.922], [10.139, 6.557, 18.591], [4.379, 6.017, 6.16], [1.426, 7.357, 13.032], [1.183, 1.844, 6.998], [9.617, 0.952, 11.571], [9.184, 5.961, 11.479], [6.469, 0.558, 13.391], [5.341, 3.475, 5.901], [5.837, 10.132, 9.377], [4.344, 4.812, 15.655], [3.704, 10.429, 7.676], [3.813, 7.754, 8.129], [6.608, 0.602, 11.762], [6.561, 6.116, 11.977], [9.352, 4.511, 7.566], [2.787, 3.875, 6.262], [3.377, 0.436, 13.444], [4.206, 8.718, 5.782], [7.916, 5.263, 12.336], [10.349, 10.05, 9.284], [7.916, 5.176, 13.905], [2.006, 7.561, 15.581], [4.543, 6.385, 15.105], [7.197, 1.58, 5.623], [8.256, 9.496, 10.551], [3.212, 4.347, 9.33], [6.109, 8.514, 11.416], [8.646, 0.603, 7.616], [3.652, 3.747, 10.769], [1.56, 3.396, 7.21], [2.054, 3.38, 8.755], [3.326, 7.178, 9.578], [2.799, 9.57, 12.714], [1.762, 8.562, 11.975], [3.344, 2.175, 11.102], [2.471, 8.14, 10.557], [7.62, 7.162, 7.921], [9.89, 1.242, 5.38], [4.726, 0.668, 8.706], [6.696, 9.891, 10.729], [1.785, 1.82, 11.066], [8.622, 8.436, 7.918], [9.766, 10.034, 10.783], [7.128, 6.881, 9.446], [3.99, 1.35, 9.897], [3.213, 3.965, 14.912], [9.582, 4.357, 9.162], [0.354, 4.46, 6.931], [0.301, 9.164, 11.638], [4.675, 0.869, 5.446], [4.265, 4.461, 6.615], [7.594, 9.97, 14.023], [3.661, 10.243, 6.05], [2.502, 5.807, 9.378], [8.454, 5.859, 7.337], [4.756, 8.823, 16.269], [5.608, 1.663, 7.783], [8.095, 3.865, 11.447], [6.298, 7.531, 7.034], [7.735, 5.052, 20.21], [6.627, 1.597, 24.398], [7.412, 10.301, 18.729], [5.189, 1.596, 22.872], [3.868, 0.048, 16.898], [10.445, 5.091, 22.868], [6.301, 10.345, 22.585], [9.072, 5.09, 24.336], [3.776, 6.851, 22.392], [10.439, 1.595, 22.869], [9.224, 0.847, 15.967], [5.187, 8.597, 22.877], [3.774, 10.349, 22.389], [7.774, 10.344, 23.97], [9.034, 3.336, 22.384], [3.559, 6.899, 20.268], [7.777, 6.844, 23.97], [7.778, 3.341, 23.968], [10.257, 2.839, 13.988], [1.687, 1.227, 13.478], [3.816, 8.601, 24.35], [0.973, 1.778, 19.003], [4.775, 7.244, 18.647], [9.027, 6.846, 22.385], [0.799, 8.55, 18.648], [8.854, 10.358, 20.246], [1.375, 8.596, 24.397], [9.932, 8.717, 17.069], [2.524, 6.846, 23.974], [8.695, 3.269, 20.197], [6.31, 3.344, 22.576], [10.532, 10.457, 18.94], [4.902, 3.091, 18.786], [3.667, 3.376, 20.281], [1.061, 3.343, 22.577], [6.633, 5.092, 24.397], [8.988, 6.781, 16.731], [7.561, 7.225, 18.495], [0.02, 9.05, 14.46], [2.526, 3.344, 23.971], [5.779, 4.158, 15.954], [4.788, 5.138, 20.632], [1.054, 6.846, 22.584], [4.909, 8.566, 20.803], [1.052, 10.347, 22.583], [8.726, 6.838, 20.226], [2.522, 10.347, 23.974], [9.068, 8.596, 24.34], [2.335, 8.665, 20.304], [3.501, 10.276, 20.41], [3.817, 1.596, 24.346], [3.783, 3.342, 22.388], [6.257, 8.67, 19.163], [6.302, 6.847, 22.586], [1.381, 5.093, 24.397], [10.438, 8.596, 22.87], [5.194, 5.093, 22.873], [2.281, 5.207, 20.706], [4.95, 1.564, 20.721], [10.145, 8.471, 20.517], [9.024, 10.346, 22.383], [7.616, 8.588, 20.649], [2.412, 1.497, 20.34], [6.628, 8.595, 24.4], [7.628, 1.53, 20.51], [3.961, 1.663, 12.501], [1.375, 1.599, 24.398], [4.76, 10.224, 18.875], [3.484, 7.312, 16.832], [7.486, 2.88, 18.467], [3.821, 5.095, 24.342], [9.068, 1.59, 24.342], [7.758, 8.087, 15.773], [3.318, 0.665, 15.091], [8.201, 5.046, 16.904], [2.1, 6.667, 18.65], [0.27, 3.82, 11.43], [10.217, 5.155, 20.742], [9.043, 9.654, 15.457], [0.365, 2.133, 12.343], [6.186, 5.046, 18.192], [2.521, 9.105, 17.692], [5.942, 8.004, 14.246], [2.16, 3.616, 18.839], [1.014, 5.101, 19.312], [6.164, 1.581, 18.875], [10.236, 3.478, 18.776], [6.651, 1.967, 14.038], [10.15, 1.675, 20.722], [7.929, 3.29, 15.271], [1.666, 2.477, 15.422], [5.053, 10.225, 13.646], [10.223, 6.517, 15.166], [3.804, 5.294, 17.15], [5.616, 1.174, 17.132], [2.194, 1.267, 17.481]]}, "run_times": ["melt and quench of 2 cells with the learned potential PET-MAD, 64 runs (168 atoms): 2,417 to 5,120 s each on 4 vCPUs (AMD EPYC, Intel Xeon).", "r²SCAN relaxation, 127 runs (168 atoms): 125 to 1,059 s each on 16 vCPUs (AMD EPYC, Intel Xeon).", "HSE06 single point, 4 runs (168 atoms): 414 to 1,059 s each on 16 vCPUs (AMD EPYC, Intel Xeon)."]}